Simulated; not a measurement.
{"formula": "SrCaZnSbAs", "space_group": "Cmc2_1", "property": "piezoelectric response", "method": {"name": "r²SCAN+rVV10, from the Berry phases and stresses of strained cells, the Born charges and the vibrations at Γ, at 0 K, with the response to a field in r²SCAN", "program": "dft", "known_error": "In our tests of r²SCAN on three crystals like wurtzite, d₃₃ was 2 to 20% from the measured one, and a soft crystal's coefficients, or those whose electrons' and atoms' parts largely cancel, can be much further off."}, "notes": ["The coefficients are the independent ones of one domain, in Voigt's notation, with x along a and y in the plane of a and b. e is for a held strain, and d for a free crystal. Both change sign in the inverted crystal.", "The values leave out spin–orbit coupling.", "The remaining notes are on the crystal's structure and ground state.", "Without spin–orbit coupling, a narrow gap in r²SCAN+rVV10 of a compound of Sb, Te, Hg or Tl can be too wide as well as too narrow."], "structure": {"cell": {"a": 4.392, "b": 16.537, "c": 7.512}, "sites": [["Sr", "4a", 0, 0.2175, 0], ["Ca", "4a", 0, 0.0285, 0.3551], ["Zn", "4a", 0, 0.4101, 0.1962], ["Sb", "4a", 0, 0.4305, 0.5681], ["As", "4a", 0, 0.1596, 0.609]], "relaxed_in": "r²SCAN+rVV10", "starting_structure": "a calculated one from the Open Quantum Materials Database"}, "values": {"largest_longitudinal_e_C_per_m2": 0.65, "largest_longitudinal_d_pC_per_N": 18.3, "largest_shear_d_pC_per_N": 32.2, "size_of_hydrostatic_d_pC_per_N": 0.5, "largest_longitudinal_g_mV_m_per_N": 102, "largest_thickness_coupling_k2_percent": 4.1, "largest_shear_thickness_coupling_k2_percent": 12.2, "largest_clamped_film_e31f_C_per_m2": 1.07, "largest_harvesting_figure_GPa": 7.2, "e_C_per_m2": {"e15": 0.06, "e24": 0.43, "e31": 0.1, "e32": 0.78, "e33": -0.65}, "d_pC_per_N": {"d15": 1.6, "d24": 23.0, "d31": 0.8, "d32": 16.9, "d33": -18.3}, "elastic_constants_GPa": {"C11": 102, "C12": 34.0, "C13": 30.8, "C22": 75.2, "C23": 28.6, "C33": 63.4, "C44": 18.7, "C55": 35.6, "C66": 42.0}}, "ground_state": {"method": "r²SCAN+rVV10", "program": "dft", "energy_above_hull_meV_per_atom": 21, "magnetic_order": "none"}, "notes_on_the_results": {"notes": ["The longitudinal e is largest in size along c, at −0.65 C/m². Of that, −0.22 comes from the electrons with the atoms held, and −0.43 from the atoms' shifts, to which the vibration at 164 cm⁻¹ (55% As, 28% Zn and 12% Sr, by kinetic energy) gives −0.32.", "A plate's most nearly longitudinal thickness vibration has a coupling k² of up to 4.1%, with the plate's normal along c. Along it, the static permittivity with the cell held is 17.3, and the stiffness against stretching is 63 GPa. A shear thickness vibration's k² is up to 12.2%, with the normal along (x, y, z) = (0.00, 0.51, 0.86). Its motion is along (x, y, z) = (0.00, 0.84, −0.54), with an e of 0.65 C/m² in size and a stiffness at zero field of 19.9 GPa. The static permittivity along that normal is 17.1.", "In a film that its substrate holds in the plane, the transverse coefficient e₃₁,f, which is the charge on its faces for a stretch in the plane, is up to 1.07 C/m² in size, with the film's normal along c. With that normal, e₃₁,f is +1.07 C/m² for a stretch along (x, y, z) = (0.00, 1.00, 0.00), against +0.41 for one across that. Of the +1.07, +0.15 comes from the electrons with the atoms held, and +0.92 from the atoms' shifts, to which the vibration at 53 cm⁻¹ (40% Sr, 36% Sb and 12% As, by kinetic energy) gives +0.46. The harvesting figure e₃₁,f²/ε is up to 7.2 GPa, with the normal along c, where the film's relative permittivity is 18.1.", "In size, the largest longitudinal d is 18.3 pC/N, along c. The largest voltage coefficient g of a plate with electrodes on its faces, which is d over the free crystal's permittivity, both along its normal, is 102 mV m/N, along c. The largest shear coefficient of any cut is 32.2 pC/N in size, with the field along (x, y, z) = (0.00, 0.52, 0.85), and the shear in a plane that contains the field. The hydrostatic coefficient, which is the polarisation that an equal pressure on all sides gives, is 0.5 pC/N in size. For a field along the polar axis, in whichever sense gives the larger result, the least of the three principal strain coefficients is −16.9 pC/N."]}, "run_times": {"this_property": ["r²SCAN+rVV10 finite-difference Γ-point phonons with their ground state (10 atoms, 160 k-points): 3.4 min on 16 vCPUs (Intel Xeon).", "r²SCAN DFPT permittivity and Born charges with their ground state (10 atoms, 160 k-points, further k-points of its own for the field's response): 66 s on 16 vCPUs (AMD EPYC).", "r²SCAN+rVV10 single point with Berry-phase polarisation, 7 runs (10 atoms, 726 k-points): 32 to 82 s each on 16 vCPUs (Intel Xeon), summing to 6.3 min.", "Together these used 2.9 vCPU-hours."]}}